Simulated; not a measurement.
{"what": "Modifying a surface, as before an etch: S replaced by F, on a monolayer of WS₂", "coverage": "2 exchanges in the cell, which is 1.4 per nm², or 1/8 for each (1×1) cell of the unreconstructed face", "series": "The coverage changes, through 2, 4, 8, 12 and 16 in the cell.", "method": "Plane-wave PAW DFT in our DFT code, with a smooth cutoff centred on 570 eV, a Γ-centred 3×3 mesh, a dipole correction, and Gaussian smearing of 0.02 eV, extrapolated to zero. Slabs and gases were relaxed in r²SCAN+rVV10. RPBE, rev-vdW-DF2 and HSE06 are single points on the r²SCAN+rVV10 structures and lattice, and of those only rev-vdW-DF2 has dispersion. The cell keeps the untreated lattice, so a modified layer can be strained. Energies have no zero-point, thermal or spin–orbit terms, and none is a barrier. Each slab's energy had a search for lower electronic states, spin-polarised ones included (a lighter one in HSE06). Each gas is the lowest of a few shapes, in each functional's own lowest spin, which needn't be the measured ground state.", "starting_surface": "W₁₆S₃₂, over 139.3 Å². The sheet has the bulk crystal's lattice, and its lowest plane of atoms is held.", "search": "Basin hopping with short anneals, on the learned potential PET-MAD-S (1.6), which has no spin, tried 4,993 structures, with the added atoms on the surface, in its bonds and beneath it. The lowest structures on like materials were also tried here, first on a learned potential. The surface's own atoms could move, but none was added or lost beyond the exchange, which fixes only the net composition. A structure didn't count if a molecule had come off, if two like added atoms had bonded, if one lay among the held atoms, or if it stood over 6 Å above the starting top. DFT calculated 3 of them and relaxed 3, with PET-MAD-S choosing the optimiser's steps. The lowest in this cell needn't be the real surface's form, nor one that it can reach.", "known_errors": "This surface's values haven't been checked against measurements. On elemental metals, r²SCAN+rVV10 overbound 14 measured adatoms by a mean 12% of their bonds (0.41 eV), and RPBE erred by 5%. Against nine measured enthalpies of reactions among main-group gases, the bare electronic energies were off by a mean 2% (0.16 eV) in r²SCAN+rVV10, 8% in RPBE, 5% in rev-vdW-DF2 and 2% in HSE06. Against four of tungsten's fluorides, which also lack spin–orbit coupling, r²SCAN+rVV10 overbound by a mean 7% (0.9 eV). Removal energies haven't been checked against measurements, and aren't etch rates. They can jump by several eV between coverages, with how well the hole heals. Of about 1,600 whose remaining atoms another calculation also reached, a fifth were over 10% lower with the rest in its lowest known form. RPBE's removal energies can be far below the others'. In one test each on Si, TiN and HfO₂, relaxing the slabs in RPBE at its own volume raised them by 1, 5 and 19% (up to 0.65 eV), which closed under a fifth of that difference. A second search, twice as hard and from another seed, ended over 0.05 eV a cell above or below the first in 3 of 78 plain overlayers, and in 33 of 76 rebuilt layers. Those 33 differed by a median 3% of the mean reaction energy (0.04 eV), and four by over 10%. On the same structures and one k-point, VASP differed from our DFT code by a mean 0.7% in both 173 reaction energies (0.01 eV) and 100 removal energies (0.03 eV).", "reaction_energies_eV (negative is downhill)": [{"reaction": "S(surface) + HF(g) + 1/2 H₂(g) → F(surface) + H₂S(g)", "methods_on_its_sign": "they agree"}, {"reaction": "S(surface) + 1/2 F₂(g) → F(surface) + 1/2 S₂(g)", "methods_on_its_sign": "they agree"}], "taking_off_an_atom": {"about": "The energy to take one atom of the surface into the gas, alone or with ligands from within 5 Å. PET-MAD-S ranked up to 12 unlike atoms that have enough within that reach, mostly with only their own and the nearest others, and DFT relaxed what the easiest of those left behind. That had no further search, so each value is an upper bound on its reaction's energy in this cell. A lone atom was taken from a modified site. Bonds and moves are net changes, since a like atom can drop into the hole. Only these products were tried.", "from_the_starting_surface": [{"leaves_as": "S(g)", "its_unpaired_electrons_in_r²SCAN+rVV10": 2, "energy_eV": {"r²SCAN+rVV10": 6.28, "RPBE": 5.3, "rev-vdW-DF2": 6.19, "HSE06": 6.06}, "methods_on_the_sign": "they agree", "bonds_cut": {"W–S": 3}, "atoms_tried": 1, "largest_move_of_the_rest_Å": 0.06}]}, "levels_eV": {"about": "The edges are the highest filled and lowest empty levels on the mesh, from the vacuum over the top face.", "edges": {"r²SCAN+rVV10": {"before": {"whole_slab": [-5.95, -3.98]}, "after": {"whole_slab": [-4.91, -4.17]}}, "HSE06": {"before": {"whole_slab": [-6.12, -3.79]}, "after": {"whole_slab": [-5.26, -3.94]}}}}, "other_structures": {"others_that_r²SCAN+rVV10_relaxed_to_within_0.01_to_0.2_eV_a_cell": 2, "some_with_other_sites_or_bonds (which needn't be the next lowest)": [{"r²SCAN+rVV10_energy_above_this_one_eV_a_cell": 0.13, "added_atoms": "1 F bonded to 2 W; 1 F bonded to 3 W. Broken bonds of the surface's own: 0."}]}, "structure": {"about": "Relaxed in r²SCAN+rVV10, in Cartesian Å, and without its 0 deepest atoms.", "cell": [[12.682, 0.0, 0.0], [-6.341, 10.983, 0.0], [0.0, 0.0, 23.0]], "added": ["F 6.65 8.99 4.92", "F 1.88 0.73 4.92"], "others": ["S 11.18 0.87 5.14", "S -3.17 9.16 5.14", "S 6.35 3.66 5.14", "S 9.52 3.65 5.14", "S 7.94 0.91 5.14", "S -1.58 6.40 5.14", "S 0.01 9.15 5.14", "S 4.78 6.43 5.14", "S 7.93 6.41 5.14", "S 3.16 3.63 5.13", "S 4.75 0.92 5.13", "S 1.60 6.40 5.13", "S 3.25 9.18 5.11", "S 0.02 3.58 5.11", "W 4.76 4.58 3.58", "W 3.19 7.33 3.58", "W -3.17 7.32 3.58", "W 7.93 4.58 3.58", "W -1.58 10.07 3.58", "W 6.35 1.83 3.58", "W 1.59 4.56 3.58", "W 0.00 7.32 3.57", "W 1.59 10.07 3.57", "W -1.58 4.57 3.57", "W 9.52 1.83 3.57", "W 6.36 7.33 3.57", "W -4.72 10.05 3.57", "W 3.18 1.81 3.56", "W 4.77 10.13 3.49", "W -0.04 1.80 3.48", "S 7.93 0.92 2.01", "S 7.93 6.41 2.01", "S 9.51 3.66 2.01", "S 6.34 3.66 2.01", "S 4.76 6.41 2.01", "S -1.58 6.41 2.01", "S 3.17 9.15 2.01", "S 0.00 9.15 2.01", "S 1.59 6.41 2.01", "S -3.17 9.15 2.01", "S 11.10 0.92 2.01", "S 6.34 9.15 2.01", "S 0.00 3.66 2.01", "S 3.17 3.66 2.01", "S 4.76 0.92 2.01", "S 1.59 0.92 2.00"]}, "run_times": ["r²SCAN+rVV10 relaxation of the starting surface in our DFT code, with other functionals' single points (48 atoms): 1,010 s on 16 vCPUs (AMD EPYC 9755).", "r²SCAN+rVV10 relaxations of a gas in our DFT code, with other functionals' single points, 6 runs (1 to 3 atoms): 29 to 1,851 s each on 8 vCPUs (AMD EPYC).", "relaxations with the treatment undone, on the learned potential PET-MAD-S (1.6): 60 s on 16 vCPUs (AMD EPYC 9755).", "r²SCAN+rVV10 relaxations of the surfaces that products leave behind, in our DFT code, with other functionals' single points (47 atoms): 1,300 s on 16 vCPUs (Intel Xeon 6975P-C).", "HSE06 single points in our DFT code, from r²SCAN+rVV10's states, 2 runs (47 to 48 atoms): 42 to 56 s each on one H100.", "basin hopping on the learned potential PET-MAD-S (1.6), 2 runs (48 atoms): 1,890 to 2,237 s each on 16 vCPUs (AMD EPYC 9755).", "r²SCAN+rVV10 relaxations of a coverage's candidates in our DFT code, with other functionals' single points, 2 runs (48 atoms): 2,005 to 5,691 s each on 16 vCPUs (AMD EPYC 9755).", "relaxations with a learned potential, and not DFT (48 atoms): 1 s on one shared H100.", "a look for atoms to remove, on the learned potential PET-MAD-S (1.6): 1 s on 16 vCPUs (AMD EPYC 9755)."]}